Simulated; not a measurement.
{"material": "Fm-3m TaC(100) on Pm-3m TmIn₃(100)", "family": "joints between two conductors", "design": {"substrate": "TmIn3", "film": "TaC", "fit": 1}, "method": "One abrupt interface between two stoichiometric slabs in vacuum, at 0 K, with the film strained to the substrate. Indices are on the axes of each space group's standard setting. Each crystal was relaxed beforehand in r²SCAN+rVV10 in VASP. The learned potential PET-MAD ranked its faces and endings, and with D3 chose the arrangement, and but for magnetic metals and some other magnets set the film's thinning and inner displacements and each slab's far face, which DFT holds as they are. r²SCAN+rVV10 in our DFT code (PAW, 480 eV, dipole correction) relaxed up to 6 Å on each side of the interface, and the same atoms of each slab alone, for up to three pairs of endings. The values are those of the pair with the highest work of separation less the cost of its two cuts, which is the potential's less what the bare slabs gain in DFT.", "check_against_measurements": {"summary": "The works were compared with published values for 30 pairs. The 6 pairs of solid elements, whose values rest on estimated surface energies, were 0.27 J/m² off (root mean square), but the 24 of a metal on a carbide, nitride or boride, mostly measured as liquid drops and then raised by 28% (the median by which the solid metals' calculated surface energies exceed their liquids' measured surface tensions), were 1.3 J/m² too high on average, and their differences hardly beat predicting none (1.15 against 1.26 J/m²). The work functions of 41 faces, nearly all of elements, were 0.31 eV off, and 0.11 eV too low on average. Works between other compounds, and the distance, are unchecked. About a fifth of the library was added after this comparison: most of its magnets, ordered alloys and semimetals, every crystal of over 24 atoms, and those with Pr, Nd or a noble gas.", "properties": {"work of separation": {"bar": "missed, with an error in a change of 1.18 J/m², against a bar of 0.45 and 1.44 for predicting no change", "least_change_taken_as_resolved": "1.45 J/m²"}, "contact potential": {"bar": "missed, with an error in a change of 0.41 eV, against a bar of 0.30 and 0.82 for predicting no change", "least_change_taken_as_resolved": "0.45 eV"}}}, "warnings": ["The 4f electrons of Tm are held in the core, as for a trivalent atom, by pslibrary's PAW files with an added f projector that was set by agreement with VASP.", "Nothing tests how far the two crystals would react in time, or whether this interface could be grown. Other faces, endings or oxygen contents can give very different values."], "caution": "Some of these results are doubtful; see the notes after them.", "substrate": {"formula": "TmIn3", "space_group": "Pm-3m", "lattice_lengths_A": [4.554, 4.554, 4.554], "face": "(100)", "cells_in_the_ending": 1, "outer_planes_before_relaxing": "TmIn, In₂ at 2.3 Å", "on_the_relaxed_bare_face": "each element's outermost atom lies at a depth of 0.0 Å for In and 0.2 Å for Tm", "bare_work_function_eV": 3.61}, "film": {"formula": "TaC", "space_group": "Fm-3m", "lattice_lengths_A": [4.455, 4.455, 4.455], "face": "(100)", "cells_in_the_ending": 1, "outer_planes_before_relaxing": "TaC, TaC at 2.2 Å", "on_the_relaxed_bare_face": "each element's outermost atom lies at a depth of 0.0 Å for C and 0.2 Å for Ta", "note": "The lattice lengths are the unstrained crystal's, and the bare levels the strained film's.", "bare_work_function_eV": 3.67}, "fit": "2 cells of TaC(100) on 1 of TmIn₃(100), with [010] along [010], in 20.7 Å² and 36 atoms; the film is strained by +2.2% and +2.2% in the plane and −0.4% along its normal", "values": {"work_of_separation_J_per_m2": 2.34, "shortest_distance_across_A": 2.43, "contact_potential_eV": 0.06}, "standard_errors": {}, "definitions": {"work_of_separation_J_per_m2": "The energy to part the interface into two relaxed slabs, with the film still strained.", "shortest_distance_across_A": "The shortest distance between an atom of the substrate and one of the film.", "contact_potential_eV": "The film's work function less the substrate's, on the bare faces that join."}, "search": ["the learned potential PET-MAD, with D3's dispersion, relaxed 32 placings of 2 pairs of endings, and has a work of separation of 2.31 J/m² for this one", "TmIn₃ ends, before relaxing and in one cell of its face, in TmIn, In₂ at 2.3 Å", "TaC ends, before relaxing and in one cell of its face, in TaC, TaC at 2.2 Å", "the potential has no spin, and was given Y in place of Tm"], "other_endings": ["in the same DFT with TmIn₃ ending in In₂, TmIn at 2.3 Å, which ranks 0.88 J/m² behind: contact potential −0.61 eV and work of separation 1.47 J/m², with a bare work function of 4.28 eV for TmIn₃ and C–In nearest across (its joined cell's furthest atom, of Ta, moved 0.13 Å)"], "bonding": "shortest distance across 2.43 Å (C–In, the film's atom first); contacts within 1.17 times their covalent radii and 0.7 Å of both atoms' shortest: C–In 4.8 per nm² at 2.43 Å, C–Tm 4.8 per nm² at 2.47 Å", "structure": {"cell_A": [[4.554, 0.0, 0.0], [0.0, 4.554, 0.0], [0.0, 0.0, 38.4]], "symbols": "In In Tm In In In Tm In In In Tm In Ta C Ta C Ta C Ta C Ta C Ta C Ta C Ta C Ta C Ta C Ta C Ta C", "substrate_atoms": 12, "positions_from_the_learned_potential_A": [[0.01, 2.27, 6.52], [2.28, 4.55, 6.52], [0.0, 4.55, 9.01], [2.28, 2.28, 8.87], [0.0, 2.28, 11.27], [2.28, 0.0, 11.27], [0.01, 0.0, 13.56], [2.28, 2.28, 13.61], [0.0, 2.28, 15.88], [2.28, 0.0, 15.88], [0.01, 0.0, 18.18], [2.29, 2.28, 18.45], [2.29, 2.28, 31.67], [0.02, 2.27, 31.88], [2.29, 4.55, 29.56], [2.29, 2.27, 29.63], [2.29, 2.27, 27.39], [0.02, 2.27, 27.39], [2.3, 4.55, 25.19], [2.29, 2.27, 25.21], [2.29, 2.27, 23.02], [2.28, 4.55, 22.96], [2.29, 4.55, 20.86], [2.29, 2.28, 20.83], [0.02, 4.55, 31.67], [2.29, 4.55, 31.88], [0.02, 2.27, 29.56], [0.01, 4.55, 29.63], [0.02, 4.55, 27.39], [2.29, 4.55, 27.39], [0.01, 2.28, 25.19], [0.02, 4.55, 25.18], [0.01, 4.55, 22.94], [0.01, 2.28, 22.96], [0.01, 2.28, 20.86], [0.01, 4.55, 20.68]], "relaxed_positions_A": [[0.01, 2.27, 6.52], [2.28, 4.55, 6.52], [0.0, 4.55, 9.01], [2.28, 2.28, 8.87], [0.0, 2.28, 11.27], [2.28, 0.0, 11.27], [0.0, 0.0, 13.54], [2.28, 2.28, 13.57], [0.0, 2.28, 15.82], [2.28, 0.0, 15.82], [0.01, 0.0, 18.08], [2.28, 2.28, 18.28], [2.29, 2.28, 31.56], [0.01, 2.28, 31.77], [2.29, 4.55, 29.45], [2.28, 2.28, 29.52], [2.29, 2.28, 27.29], [0.01, 2.28, 27.29], [2.28, 4.55, 25.06], [2.28, 2.28, 25.09], [2.28, 2.28, 22.89], [2.28, 4.55, 22.84], [2.28, 4.55, 20.72], [2.28, 2.28, 20.71], [0.01, 4.56, 31.56], [2.29, 4.55, 31.77], [0.01, 2.28, 29.45], [0.01, 4.55, 29.52], [0.01, 4.55, 27.29], [2.29, 4.55, 27.29], [0.01, 2.28, 25.06], [0.01, 4.56, 25.07], [0.01, 4.55, 22.85], [0.01, 2.28, 22.84], [0.01, 2.28, 20.72], [0.01, 4.55, 20.56]], "largest_force_eV_per_A": 0.064}, "notes_on_the_results": {"known_limit": "Where our DFT code holds a lanthanide's 4f shell in the core, it uses pslibrary's PAW files with an added f projector. That projector was set by agreement with VASP, so a repeat in VASP isn't wholly independent. "}, "run_times": ["structure search with the learned potential PET-MAD and D3 (36 atoms): 112 s on 16 vCPUs (AMD EPYC).", "r²SCAN+rVV10 relaxation of a slab in our DFT code, 5 runs (12 to 36 atoms): 22 to 122 s each on 16 vCPUs (AMD EPYC, Intel Xeon).", "r²SCAN+rVV10 single point of a slab in our DFT code, 5 runs (12 to 36 atoms): 11 to 56 s each on 16 vCPUs (AMD EPYC, Intel Xeon)."]}